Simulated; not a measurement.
{"formula": "BaMn2Ga9", "space_group": "P6/mmm", "property": "plasma frequency and Fermi velocity", "method": {"name": "r²SCAN", "program": "The DFT code and BoltzTraP2 26.3.1", "known_error": "In our tests on 28 metals, its plasma frequencies missed the measured ones by 13% in the median and were mostly too high, most of all in the magnets Fe and FeSn, at 1.7 and 2.6 times the measured."}, "notes": ["BoltzTraP2 interpolated the bands from 228 irreducible k-points. The sums over the Fermi surface are at 300 K, without spin–orbit coupling. The plasma frequency is Drude's, unscreened. All electrons are taken to have one mean free path λ, which isn't calculated. Correlations that make electrons heavier are left out.", "These are the figures of the magnetic order that is given, and can change much with that order.", "The remaining notes are on the crystal's structure and ground state.", "r²SCAN can give a metal moments that are too large, or that the real one lacks, and can choose the wrong order."], "values": {"plasma_frequency_eV": 3.24, "rms_fermi_velocity_1e5_m_per_s": 4.22, "resistivity_times_mean_free_path_1e-16_ohm_m2": 20.9, "lowest_plasma_frequency_eV": 2.75, "highest_plasma_frequency_eV": 4.05, "resistivity_times_mean_free_path_along_best_axis_1e-16_ohm_m2": 13.9, "resistivity_times_mean_free_path_along_worst_axis_1e-16_ohm_m2": 28.0}, "structure": {"cell": {"a": 8.14, "c": 3.932}, "sites": [["Ba", "1a", 0, 0, 0], ["Mn", "2c", "1/3", "2/3", 0], ["Ga", "3f", 0.5, 0, 0], ["Ga", "6m", 0.2098, 0.4196, 0.5]], "relaxed_in": "r²SCAN", "starting_structure": "a calculated one, made by putting other elements into a structure from the Materials Project or the Crystallography Open Database and relaxing it with the learned potential PET-OMat"}, "ground_state": {"method": "r²SCAN", "program": "dft", "energy_above_hull_meV_per_atom": 86, "magnetic_order": "antiferromagnetic"}, "notes_on_the_results": {"notes": ["The plasma frequency is 2.75 eV in the ab plane and 4.05 along c, with a root mean square of 3.24. On their own k-mesh, these sums have 0.42 states per eV and atom at the Fermi level.", "The resistivity times λ is 28.0 × 10⁻¹⁶ Ω m² in the ab plane and 13.9 along c, with a harmonic mean of 20.9."]}, "run_times": {"this_property": ["r²SCAN single point with band energies, 5 runs (12 atoms, 468 k-points, spin-polarised): from 23 s (bands at 49 k-points) to 1.9 min (bands at 320 k-points) on 16 vCPUs (AMD EPYC), summing to 5.2 min.", "BoltzTraP2, band interpolation and Boltzmann transport, 3 runs (12 atoms): from 6 s (10 bands, 90 irreducible k-points) to 8 s (12 bands, 228 irreducible k-points) on 4 vCPUs (AMD EPYC), summing to 21 s.", "Together these used 84 vCPU-minutes."]}}